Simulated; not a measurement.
{"formula": "Pt2IrTe6", "space_group": "P-31m", "property": "electric field gradients and quadrupole couplings", "method": {"name": "r²SCAN+rVV10", "program": "dft", "known_error": "These runs use's own PAW data, which differ from the ground state's."}, "notes": ["The gradients are for atoms at rest. Vzz is the tensor's principal value of largest size. A coupling is the size of eQVzz/h, for the isotope's tabulated quadrupole moment Q (Stone, IAEA, INDC(NDS)-0833, 2021).", "Spin–orbit coupling is left out, which can move the gradients at and beside Pt, Ir and Te. In our tests it moved some heavy elements' by next to nothing, and Bi's in Bi₂Se₃ by over half.", "We haven't compared a gradient at Pt with measurement, so the known error doesn't cover it."], "caution": "Some of these results are doubtful; see the notes after them.", "values": {"sites": {"Pt": {"Vzz_1e21_V_per_m2": 8.96, "asymmetry": 0.0}, "Ir": {"Vzz_1e21_V_per_m2": 9.68, "asymmetry": 0.0, "Vzz_axis": "along c", "isotope": "191Ir", "quadrupole_coupling_size_MHz": 191, "highest_NQR_line_MHz": 95.5}, "Te": {"Vzz_1e21_V_per_m2": -13.7, "asymmetry": 0.11}}}, "structure": {"cell": {"a": 6.959, "c": 5.299}, "sites": [["Pt", "2c", "1/3", "2/3", 0], ["Ir", "1a", 0, 0, 0], ["Te", "6k", 0.3285, 0, 0.2544]], "relaxed_in": "r²SCAN+rVV10", "starting_structure": "a guess, made by putting other elements into another crystal's structure, and relaxing or resizing it with learned potentials"}, "ground_state": {"method": "r²SCAN+rVV10", "program": "dft", "energy_above_hull_meV_per_atom": 0, "magnetic_order": "none"}, "notes_on_the_results": {"notes": ["By Löwdin's projections in the DFT code, Ir's d orbitals hold 8.14 electrons, and dxy + dx²−y² − (dxz + dyz)/2 − dz² is −0.02, with z along the axis of Vzz. These counts move charge from anions to cations, so they compare only between sites with like neighbours, and to about 0.03 electron. A positive imbalance makes Vzz more positive, but uneven p orbitals, which aren't counted, often outweigh it.", "The gradient at Pt is what is left of large parts that cancel.", "The gradient at Ir is less sure than the known error says.", "At Pt and Te, a coarser mesh of k-points may change the gradient by up to a quarter, or by 0.04 × 10²¹ V/m² where it is small."]}, "run_times": {"this_property": ["r²SCAN+rVV10 single point with electric field gradients (9 atoms, 2,304 k-points): 75 s on 4 vCPUs (Intel Xeon).", "r²SCAN+rVV10 single point with electric field gradients on a coarser k-mesh as a check (9 atoms, 972 k-points): 77 s on 4 vCPUs (Intel Xeon).", "r²SCAN+rVV10 single point (9 atoms, 490 k-points): 12 s on 16 vCPUs (AMD EPYC).", "Together these used 13 vCPU-minutes."]}}